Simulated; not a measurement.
{"formula": "BaCaBr4", "space_group": "P2/c", "property": "orbital make-up of the electronic states", "method": {"name": "r²SCAN+rVV10, with Löwdin's projections of the states", "program": "our DFT code", "known_error": "In our tests on 61 crystals, our DFT code and VASP agreed within 0.05 eV on a centre and 1 point on a share nine times in ten, but another choice of orbitals often changes a share by 10 to 60% of itself, and typically moves a centre by 0.1 eV, or by 0.3 for an early metal's d and 0.7 for a metal's p."}, "notes": ["Our DFT code projects the states on free atoms' orbitals, made orthogonal by Löwdin's method, and our own script averages over energy, so counts and shares are approximate.", "A shell's centre is the mean energy of the middle 80% of its filled states, over all its element's atoms, and its marks are the means around their 10% and 90% points. Its count includes its share of the bonds, so a formally empty shell has one too.", "Energies are from the valence-band top, and states are counted down to −17 eV. A shell may have gaps between its marks, so its centre is a mean and needn't be a level. Weight in a distant band can pull a mark far out, and the centre too.", "The shares of the highest filled and the lowest empty state are means over any states that are degenerate with them. Those within 0.3 eV can differ, since a flatter band nearby can outweigh that state.", "The rest of the states lies in shells that aren't named, such as most elements' outer s, or in no orbital, as between the atoms. At the lowest empty state it is so large that the named shells are a poor description. Most metals' empty p shells aren't projected on, so their neighbours' counts and shares take in part of that weight.", "The empty d shells of Ba and Ca are projected on for the shares, and not for the counts.", "The d shells of Ba and Ca are wide enough to take in part of the neighbours' states, so their weight in the filled states can be too high.", "These states are calculated without spin–orbit coupling, which would split Ba 5p and Br 4p.", "The remaining notes are on the crystal's structure and ground state.", "The gap of a halide in r²SCAN+rVV10 is typically 25 to 35% too narrow, by our tests."], "values": {"filled_shells": {"Ba 5p": {"electrons_per_atom": 6.0, "centre_eV": -11.11, "lower_mark_eV": -11.6, "upper_mark_eV": -11.0}, "Br 4p": {"electrons_per_atom": 5.8, "centre_eV": -1.2, "lower_mark_eV": -2.2, "upper_mark_eV": -0.3}}, "shares_within_0.3_eV_of_the_valence_band_top_percent": {"Br 4p": 96, "Ba 5d": 2, "Ca 3d": 1, "the rest": 1}, "shares_within_0.3_eV_of_the_conduction_band_bottom_percent": {"Ba 5d": 46, "Ca 3d": 32, "Br 4p": 5, "the rest": 18}, "shares_of_the_highest_filled_state_percent": {"Br 4p": 97, "Ca 3d": 1, "Ba 5d": 1, "the rest": 1}, "shares_of_the_lowest_empty_state_percent": {"Ba 5d": 7, "Br 4p": 1, "Ca 3d": 1, "the rest": 92}}, "structure": {"cell": {"a": 7.335, "b": 7.593, "c": 7.608, "beta": 100.41}, "sites": [["Ba", "2e", 0, 0.2311, 0.25], ["Ca", "2f", 0.5, 0.6703, 0.25], ["Br", "4g", 0.2549, 0.0631, 0.5971], ["Br", "4g", 0.2538, 0.4404, 0.9904]], "relaxed_in": "r²SCAN+rVV10", "starting_structure": "a calculated one from the Alexandria database"}, "ground_state": {"method": "r²SCAN+rVV10", "program": "our DFT code", "energy_above_hull_meV_per_atom": 27, "magnetic_order": "none"}, "notes_on_the_results": {"notes": ["The highest energy at which Ba 5p holds most of the states is −10.91 eV, and the next band begins 8.20 eV above that."]}, "run_times": {"this_property": ["Our DFT code, r²SCAN+rVV10 single point with density of states, 2 runs (12 atoms, 4×4×4 k-mesh, 8×8×8 k-mesh for the density of states): 56 to 60 s each on 16 vCPUs (Intel Xeon).", "Of these, the runs added for the analysis of the shells (methods run: r²SCAN+rVV10) used 15 vCPU-minutes.", "Of these, the runs added for the analysis of the band edges (methods run: r²SCAN+rVV10) used 16 vCPU-minutes.", "A calculation may also rest on runs that weren't added for it."]}}